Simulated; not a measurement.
{"formula": "In3AlN4", "space_group": "Cm", "property": "point defect", "of": {"defect": "Fe on In's site", "site": ["In", "2a", 0, 0, 0]}, "method": {"name": "r²SCAN supercell at one k-point, searched from several starting structures in PBEsol, relaxed in VASP, given its energies by single points in our DFT code, corrected for its size, and set against HSE06's band edges", "program": "VASP 6.6.1 for the supercells' structures, with our DFT code for their energies, our DFT code for the band edges and the permittivity, and pydefect 0.10.1 for the correction", "known_error": "Twenty-nine levels of Ti to Cu, nearly all in tetrahedral semiconductors, were 0.2 eV from measured ones on average, but both in gaps of over 3.5 eV were 0.8 too high; formation energies were 0.5 eV off for Schottky and Frenkel pairs, nearly all in halides, and a like calculation of neutral oxygen vacancies was 0.8 eV off. All those tests but the oxygen vacancies' had VASP's energies for the supercells, and not our DFT code's. The cells weren't relaxed again in our DFT code, which would usually change the energies only slightly. A capture's relaxation and emission peak are more sensitive to that."}, "caution": "Some of these results are doubtful; see the notes after them.", "values": {"host_band_gap_eV": 1.41, "stable_charges": [2, 1, 0], "transition_levels": [{"charges": "+2/+1", "above_valence_band_eV": 0.28, "below_conduction_band_eV": 1.13}, {"charges": "+1/0", "above_valence_band_eV": 0.68, "below_conduction_band_eV": 0.73}], "formation_energy_with_fermi_level_at_valence_band_top_eV": {"+3": -0.4, "+2": -0.56, "+1": -0.28, "0": 0.4}, "formation_energy_with_fermi_level_in_mid_gap_eV": 0.4, "growth_for_these_energies": {"chemical_potentials_from_elements_at_0_K_eV": {"Fe": -0.1, "In": 0.0}, "in_equilibrium_with": ["the phases into which the crystal would decompose, in its place", "elemental In", "solid AlN from the Materials Project", "solid FeN from the Materials Project"]}, "unpaired_electrons": {"+2": 3, "+1": 4, "0": 5}, "capture_of_a_carrier": {"charge_before": 1, "captures": "electron", "zero_phonon_line_eV": 0.73, "relaxation_energy_eV": null, "mean_phonon_energy_meV": null, "huang_rhys_factor": null, "classical_barrier_to_nonradiative_capture_eV": null, "emission_peak_if_radiative_eV": null, "emission_width_at_300_K_eV": null}}, "structure": {"cell": {"a": 12.596, "b": 3.421, "c": 5.952, "beta": 117.86}, "sites": [["In", "2a", 0, 0, 0], ["In", "2a", 0.2424, 0, 0.9055], ["In", "2a", 0.4867, 0, 0.4897], ["Al", "2a", 0.7442, 0, 0.4169], ["N", "2a", 0.1964, 0, 0.2227], ["N", "2a", 0.4326, 0, 0.0973], ["N", "2a", 0.6818, 0, 0.6555], ["N", "2a", 0.9157, 0, 0.5901]], "relaxed_in": "r²SCAN", "starting_structure": "an ordered model of a disordered alloy, made by putting other elements into a structure from the Materials Project or the Crystallography Open Database and relaxing it with the learned potential PET-OMat"}, "ground_state": {"method": "r²SCAN", "program": "our DFT code", "energy_above_hull_meV_per_atom": 69, "magnetic_order": "none"}, "notes_on_the_results": {"notes": ["Charges from +3 to −3 were calculated, in a supercell of 72 atoms whose images lie 10.3 Å apart. There, at one mean-value k-point, away from Γ, VASP relaxed 35 defect structures with PBEsol, and then, with r²SCAN, the best at each charge that the defect held. A relaxation stops, often at its first step in the second functional, once it is predicted to gain under 4 meV more in the first or 8 meV in the second, and that gain is counted. One that runs out of steps may have up to 50 meV left. The size correction (after Kumagai and Oba) uses a static permittivity of 11.2 to 12.2 by axis. Of three sites it is on the one that is lowest at a charge of −1, by 0.13 and 0.61 eV in PBEsol. Its other charges were started only there, and on another site its levels may differ.", "Aligned by the mean electrostatic potential, HSE06's valence-band top lies 0.52 eV below r²SCAN's, and its conduction-band bottom 0.14 eV above r²SCAN's, whose gap is 0.75 eV with the supercell's settings. Unless it is said below, a deep level stays put while those edges move, so its depth changes by that edge's shift.", "The formation energies and levels are from single points in our DFT code with r²SCAN, at the same k-point, on the structures that VASP relaxed: the perfect cell's and the defect's at charges of +3, +2, +1, 0, −1 and −3. The elements' energies are our DFT code's too, as the chemical potentials are. The structures, the spins, the orbitals that decide which states count and the relaxation that follows a capture are VASP's. So are r²SCAN's own gap and band edges above.", "At a charge of 0, with five unpaired electrons and 84% of the atoms' spin on one Fe, it has 4 N at 1.94 to 2.06 Å, where In had 4 N at 2.11 to 2.19 Å. At a charge of +1, with four unpaired electrons and 88% of the atoms' spin on one Fe, it has 4 N at 1.87 to 1.99 Å, where In had 4 N at 2.11 to 2.19 Å. At a charge of +2, with three unpaired electrons and 89% of the atoms' spin on one Fe, it has 4 N at 1.80 to 1.95 Å, where In had 4 N at 2.11 to 2.19 Å.", "By these energies the crystal can't form from N₂ at 1000 K and 1 bar (−1.03 eV for N), so, of the growths that its competing phases allow, the one that needs the least of that gas is taken, whether or not it is the best. These energies put the crystal 69 meV per atom above its competing phases of other formulas, so it is taken as level with them, which narrows the chemical potentials' range or fixes them.", "At a charge of +1 the defect can capture an electron from the conduction-band bottom, which frees 0.73 eV. The energy that the atoms then give to phonons is too sensitive to the small forces that were left on the initial structure, so it isn't given, and nor is what follows from it. Any error in HSE06's gap passes into these energies. Transitions within Fe's own d or f shells weren't calculated.", "Where Fe has a partly filled d or f shell, its levels are less sure, since r²SCAN misplaces such a shell. That near the valence-band top, and at so high a charge, (+2/+1) may not lie in the gap at all, given the error of the correction for the cell's size.", "With the Fermi level at the valence-band top, the formation energy is 4.93 eV at a charge of −1 and 11.26 eV at −3. By these runs those charges are never stable, and in a larger cell the defect may not keep them.", "With the Fermi level less than 0.28 eV above the valence-band top its energy is below zero, so it would form until it had pushed the Fermi level back. No growth is in equilibrium with so unstable a crystal. Its own atoms' chemical potentials are on average 0.07 eV higher than those that are used, and one element's may be several times that, which would shift the formation energies, but not the levels.", "At a charge of +3, where it isn't stable, the last carriers may be the band's own, which only so small a cell holds near the defect. The level (+2/+1) lies inside r²SCAN's own valence band, and would leave the gap if it moved with that edge to HSE06's. Only the nearest neighbours are listed, so longer bonds may be left out.", "The remaining notes are on the crystal's structure and ground state.", "At its size, the gap in r²SCAN is typically 20 to 40% too narrow, by our tests, and can be under half the real one."]}, "run_times": {"this_property": ["Our DFT code, r²SCAN single point, 8 runs: from 5 s (8 atoms, 80 k-points) to 49 s (72 atoms, 1 k-point, spin-polarised, charged cell) on 4 vCPUs, summing to 4.2 min.", "Our DFT code, HSE06 single point (8 atoms, 135 k-points): 39 s on 16 vCPUs (AMD EPYC).", "Our DFT code, r²SCAN single point with band energies (8 atoms, 225 k-points, bands at 4 k-points): 9 s on 4 vCPUs (AMD EPYC).", "Our DFT code, r²SCAN DFPT Γ-point phonons, permittivity and Born charges with their ground state (8 atoms, 384 k-points, 384-point k-mesh for the density and further k-points of its own for the field's response): 61 s on 16 vCPUs (AMD EPYC).", "pydefect, finite-size charge corrections, 37 runs: 2 to 3 s each on 4 vCPUs (Intel Xeon), summing to 78 s.", "Its runs, timed or not, include those on the perfect crystal, and any on an element, but not those behind its hull of competing phases."]}}